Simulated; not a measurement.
{"material": "amorphous In₀.₆Zn₀.₄O₁.₃ on GaN", "family": "amorphous insulators on GaN and silicon carbide", "design": {"channel": "GaN", "host": "In", "guest": "Zn", "share": 0.4, "nitrogen": 0}, "what": "one periodic stack of amorphous In₀.₆Zn₀.₄O₁.₃ and GaN(0001), with two interfaces", "formula": "Ga120In34Zn23H18N120O83", "method": "Quenched from the melt with the learned potential PET-MAD, and partly relaxed in r²SCAN with the channel's inner planes held. The barriers use this stack's line-up, HSE06 edges for the channel, and dielectric-dependent PBE0 edges for the vibrating glass. The channel is two mirrored halves, whose backs are capped with hydrogen and face each other across a gap.", "check_against_measurements": {"summary": "Barriers for holes were compared with 18 photoemission values from three groups, mostly of simple oxides on GaN. A change of insulator within one group's values was 0.63 eV off, against 1.03 eV for predicting no change, but among the metal oxides alone it was hardly better than predicting no change. Barriers for electrons failed the same check (1.6 eV off, no better than no change), and oxynitrides, the interface's own dipole and the other properties are unchecked.", "properties": {"barrier for holes": {"bar": "missed, with an error in a change of 0.63 eV, where 0.5 was allowed and predicting no change gives 1.03", "least_change_taken_as_resolved": "0.65 eV"}}, "failed": {"barrier for electrons": "an error in a change of 1.63 eV, against a bar of 0.50 and 1.60 for predicting no change"}}, "known_limit": "Against 12 measured cases on GaN and SiC, ten of this method's conduction edges were within about 0.8 eV, as often high as low. MgO's was about 3 eV too low, and that of an oxide of Al and Ti 1.5 eV too high. So a change in the barrier for electrons between insulators was no better than predicting none.", "caveats": ["By our own rule, a cell is partly crystallised if its cations' strongest Bragg peak is over half a perfect crystal's. Glassy ones have 0.15 to 0.4 of it, and some lie between.", "The hybrid's gaps of these glasses can miss those of real films by about 2 eV either way. Silica's is 9.9 eV against a measured 8.9 (Afanas'ev and Stesmans, 2000), and MgO's barriers on GaN are 2.3 eV for holes and 0.1 for electrons, against a measured 1.2 and 2.8 (Supardan and colleagues, 2019)."], "quench_ps": 13.8, "partly_crystallised": false, "strongest_bragg_peak_of_the_cations": 0.268, "barriers_ev": {"electrons": -2.032, "holes": 1.204}, "r2scan_gap_at_one_k_point_ev": 0.133, "largest_force_left_ev_angstrom": 0.033, "structure_from_learned_potential": {"lattice_angstrom": [[9.567, 5.524, 0.0], [-9.567, 5.524, 0.0], [0.0, 0.0, 49.006]], "sites_fractional": [["Ga", 0.0036, 0.499, 0.5735], ["Ga", 0.1698, 0.8337, 0.573], ["Ga", 0.0007, 0.9969, 0.5723], ["Ga", 0.17, 0.3358, 0.5723], ["Ga", 0.3389, 0.6691, 0.5748], ["Ga", 0.3382, 0.167, 0.5727], ["Ga", 0.5032, 0.5018, 0.574], ["Ga", 0.6703, 0.8335, 0.5734], ["Ga", 0.5084, 0.0012, 0.5734], ["Ga", 0.67, 0.3316, 0.5721], ["Ga", 0.8364, 0.667, 0.5733], ["Ga", 0.838, 0.169, 0.5737], ["N", 0.1706, 0.6657, 0.5603], ["N", 0.3388, 0.9999, 0.5598], ["N", 0.1692, 0.1672, 0.5599], ["N", 0.3372, 0.5017, 0.56], ["N", 0.5034, 0.8325, 0.5599], ["N", 0.503, 0.3352, 0.5598], ["N", 0.6702, 0.6673, 0.5597], ["N", 0.8354, 0.001, 0.5597], ["N", 0.6712, 0.1665, 0.559], ["N", 0.8384, 0.5012, 0.5597], ["N", 0.0027, 0.8318, 0.5592], ["N", 0.0034, 0.3344, 0.5595], ["Ga", 0.1674, 0.6663, 0.5204], ["Ga", 0.3343, 0.9998, 0.5201], ["Ga", 0.167, 0.1667, 0.52], ["Ga", 0.3342, 0.5007, 0.5202], ["Ga", 0.5002, 0.833, 0.5202], ["Ga", 0.5003, 0.3339, 0.5201], ["Ga", 0.6671, 0.6668, 0.5201], ["Ga", 0.8332, 0.0002, 0.5201], ["Ga", 0.6671, 0.1663, 0.5198], ["Ga", 0.8344, 0.5005, 0.5201], ["Ga", 0.0003, 0.8328, 0.5198], ["Ga", 0.0, 0.3334, 0.5199], ["N", 0.0, 0.5, 0.5065], ["N", 0.1667, 0.8333, 0.5065], ["N", 0.0, 0.0, 0.5065], ["N", 0.1667, 0.3333, 0.5065], ["N", 0.3333, 0.6667, 0.5065], ["N", 0.3333, 0.1667, 0.5065], ["N", 0.5, 0.5, 0.5065], ["N", 0.6667, 0.8333, 0.5065], ["N", 0.5, 0.0, 0.5065], ["N", 0.6667, 0.3333, 0.5065], ["N", 0.8333, 0.6667, 0.5065], ["N", 0.8333, 0.1667, 0.5065], ["Ga", 0.0, 0.5, 0.4665], ["Ga", 0.1667, 0.8333, 0.4665], ["Ga", 0.0, 0.0, 0.4665], ["Ga", 0.1667, 0.3333, 0.4665], ["Ga", 0.3333, 0.6667, 0.4665], ["Ga", 0.3333, 0.1667, 0.4665], ["Ga", 0.5, 0.5, 0.4665], ["Ga", 0.6667, 0.8333, 0.4665], ["Ga", 0.5, 0.0, 0.4665], ["Ga", 0.6667, 0.3333, 0.4665], ["Ga", 0.8333, 0.6667, 0.4665], ["Ga", 0.8333, 0.1667, 0.4665], ["N", 0.1667, 0.6667, 0.4535], ["N", 0.3333, 1.0, 0.4535], ["N", 0.1667, 0.1667, 0.4535], ["N", 0.3333, 0.5, 0.4535], ["N", 0.5, 0.8333, 0.4535], ["N", 0.5, 0.3333, 0.4535], ["N", 0.6667, 0.6667, 0.4535], ["N", 0.8333, 1.0, 0.4535], ["N", 0.6667, 0.1667, 0.4535], ["N", 0.8333, 0.5, 0.4535], ["N", 0.0, 0.8333, 0.4535], ["N", 1.0, 0.3333, 0.4535], ["Ga", 0.1667, 0.6667, 0.4135], ["Ga", 0.3333, 1.0, 0.4135], ["Ga", 0.1667, 0.1667, 0.4135], ["Ga", 0.3333, 0.5, 0.4135], ["Ga", 0.5, 0.8333, 0.4135], ["Ga", 0.5, 0.3333, 0.4135], ["Ga", 0.6667, 0.6667, 0.4135], ["Ga", 0.8333, 1.0, 0.4135], ["Ga", 0.6667, 0.1667, 0.4135], ["Ga", 0.8333, 0.5, 0.4135], ["Ga", 0.0, 0.8333, 0.4135], ["Ga", 1.0, 0.3333, 0.4135], ["N", 0.0, 0.5, 0.4005], ["N", 0.1667, 0.8333, 0.4005], ["N", 0.0, 0.0, 0.4005], ["N", 0.1667, 0.3333, 0.4005], ["N", 0.3333, 0.6667, 0.4005], ["N", 0.3333, 0.1667, 0.4005], ["N", 0.5, 0.5, 0.4005], ["N", 0.6667, 0.8333, 0.4005], ["N", 0.5, 0.0, 0.4005], ["N", 0.6667, 0.3333, 0.4005], ["N", 0.8333, 0.6667, 0.4005], ["N", 0.8333, 0.1667, 0.4005], ["Ga", 0.0, 0.5, 0.3605], ["Ga", 0.1667, 0.8333, 0.3605], ["Ga", 0.0, 0.0, 0.3605], ["Ga", 0.1667, 0.3333, 0.3605], ["Ga", 0.3333, 0.6667, 0.3605], ["Ga", 0.3333, 0.1667, 0.3605], ["Ga", 0.5, 0.5, 0.3605], ["Ga", 0.6667, 0.8333, 0.3605], ["Ga", 0.5, 0.0, 0.3605], ["Ga", 0.6667, 0.3333, 0.3605], ["Ga", 0.8333, 0.6667, 0.3605], ["Ga", 0.8333, 0.1667, 0.3605], ["N", 0.1667, 0.6667, 0.3475], ["N", 0.3333, 1.0, 0.3475], ["N", 0.1667, 0.1667, 0.3475], ["N", 0.3333, 0.5, 0.3475], ["N", 0.5, 0.8333, 0.3475], ["N", 0.5, 0.3333, 0.3475], ["N", 0.6667, 0.6667, 0.3475], ["N", 0.8333, 1.0, 0.3475], ["N", 0.6667, 0.1667, 0.3475], ["N", 0.8333, 0.5, 0.3475], ["N", 0.0, 0.8333, 0.3475], ["N", 1.0, 0.3333, 0.3475], ["H", 0.3333, 1.0, 0.3267], ["H", 0.1667, 0.1667, 0.3267], ["H", 0.3333, 0.5, 0.3267], ["H", 0.5, 0.8333, 0.3267], ["H", 0.6667, 0.6667, 0.3267], ["H", 0.6667, 0.1667, 0.3267], ["H", 0.8333, 0.5, 0.3267], ["H", 0.0, 0.8333, 0.3267], ["H", 1.0, 0.3333, 0.3267], ["Ga", 0.9991, 0.4985, 0.9993], ["Ga", 0.1642, 0.8309, 0.9979], ["Ga", 0.9992, 0.0004, 0.0008], ["Ga", 0.1621, 0.3305, 0.001], ["Ga", 0.3299, 0.6678, 0.9995], ["Ga", 0.3336, 0.1677, 0.9987], ["Ga", 0.4983, 0.5003, 0.0022], ["Ga", 0.6647, 0.8357, 0.0012], ["Ga", 0.4955, 0.9987, 0.9997], ["Ga", 0.6655, 0.3316, 0.9998], ["Ga", 0.8308, 0.6662, 0.0021], ["Ga", 0.8326, 0.1683, 0.001], ["N", 0.1648, 0.6668, 0.0127], ["N", 0.3282, 0.9988, 0.0122], ["N", 0.1672, 0.1655, 0.0134], ["N", 0.3304, 0.5018, 0.0133], ["N", 0.4956, 0.8323, 0.0132], ["N", 0.4998, 0.3324, 0.0131], ["N", 0.665, 0.6684, 0.0141], ["N", 0.8331, 0.0008, 0.0137], ["N", 0.6626, 0.1654, 0.0133], ["N", 0.831, 0.4978, 0.0131], ["N", 1.0, 0.8332, 0.013], ["N", 0.9981, 0.3343, 0.0139], ["Ga", 0.1665, 0.6669, 0.0524], ["Ga", 0.3323, 0.9997, 0.0522], ["Ga", 0.1673, 0.1666, 0.0529], ["Ga", 0.3326, 0.5007, 0.0529], ["Ga", 0.499, 0.8331, 0.0528], ["Ga", 0.5, 0.3325, 0.0528], ["Ga", 0.6666, 0.6672, 0.0535], ["Ga", 0.8337, 0.0003, 0.0532], ["Ga", 0.666, 0.1664, 0.0528], ["Ga", 0.8331, 0.499, 0.0528], ["Ga", 0.001, 0.8337, 0.0528], ["Ga", 0.9999, 0.3338, 0.0531], ["N", 0.0, 0.5, 0.0661], ["N", 0.1667, 0.8333, 0.0661], ["N", 0.0, 0.0, 0.0661], ["N", 0.1667, 0.3333, 0.0661], ["N", 0.3333, 0.6667, 0.0661], ["N", 0.3333, 0.1667, 0.0661], ["N", 0.5, 0.5, 0.0661], ["N", 0.6667, 0.8333, 0.0661], ["N", 0.5, 0.0, 0.0661], ["N", 0.6667, 0.3333, 0.0661], ["N", 0.8333, 0.6667, 0.0661], ["N", 0.8333, 0.1667, 0.0661], ["Ga", 0.0, 0.5, 0.106], ["Ga", 0.1667, 0.8333, 0.106], ["Ga", 0.0, 0.0, 0.106], ["Ga", 0.1667, 0.3333, 0.106], ["Ga", 0.3333, 0.6667, 0.106], ["Ga", 0.3333, 0.1667, 0.106], ["Ga", 0.5, 0.5, 0.106], ["Ga", 0.6667, 0.8333, 0.106], ["Ga", 0.5, 0.0, 0.106], ["Ga", 0.6667, 0.3333, 0.106], ["Ga", 0.8333, 0.6667, 0.106], ["Ga", 0.8333, 0.1667, 0.106], ["N", 0.1667, 0.6667, 0.1191], ["N", 0.3333, 1.0, 0.1191], ["N", 0.1667, 0.1667, 0.1191], ["N", 0.3333, 0.5, 0.1191], ["N", 0.5, 0.8333, 0.1191], ["N", 0.5, 0.3333, 0.1191], ["N", 0.6667, 0.6667, 0.1191], ["N", 0.8333, 1.0, 0.1191], ["N", 0.6667, 0.1667, 0.1191], ["N", 0.8333, 0.5, 0.1191], ["N", 0.0, 0.8333, 0.1191], ["N", 1.0, 0.3333, 0.1191], ["Ga", 0.1667, 0.6667, 0.159], ["Ga", 0.3333, 1.0, 0.159], ["Ga", 0.1667, 0.1667, 0.159], ["Ga", 0.3333, 0.5, 0.159], ["Ga", 0.5, 0.8333, 0.159], ["Ga", 0.5, 0.3333, 0.159], ["Ga", 0.6667, 0.6667, 0.159], ["Ga", 0.8333, 1.0, 0.159], ["Ga", 0.6667, 0.1667, 0.159], ["Ga", 0.8333, 0.5, 0.159], ["Ga", 0.0, 0.8333, 0.159], ["Ga", 1.0, 0.3333, 0.159], ["N", 0.0, 0.5, 0.1721], ["N", 0.1667, 0.8333, 0.1721], ["N", 0.0, 0.0, 0.1721], ["N", 0.1667, 0.3333, 0.1721], ["N", 0.3333, 0.6667, 0.1721], ["N", 0.3333, 0.1667, 0.1721], ["N", 0.5, 0.5, 0.1721], ["N", 0.6667, 0.8333, 0.1721], ["N", 0.5, 0.0, 0.1721], ["N", 0.6667, 0.3333, 0.1721], ["N", 0.8333, 0.6667, 0.1721], ["N", 0.8333, 0.1667, 0.1721], ["Ga", 0.0, 0.5, 0.212], ["Ga", 0.1667, 0.8333, 0.212], ["Ga", 0.0, 0.0, 0.212], ["Ga", 0.1667, 0.3333, 0.212], ["Ga", 0.3333, 0.6667, 0.212], ["Ga", 0.3333, 0.1667, 0.212], ["Ga", 0.5, 0.5, 0.212], ["Ga", 0.6667, 0.8333, 0.212], ["Ga", 0.5, 0.0, 0.212], ["Ga", 0.6667, 0.3333, 0.212], ["Ga", 0.8333, 0.6667, 0.212], ["Ga", 0.8333, 0.1667, 0.212], ["N", 0.1667, 0.6667, 0.2251], ["N", 0.3333, 1.0, 0.2251], ["N", 0.1667, 0.1667, 0.2251], ["N", 0.3333, 0.5, 0.2251], ["N", 0.5, 0.8333, 0.2251], ["N", 0.5, 0.3333, 0.2251], ["N", 0.6667, 0.6667, 0.2251], ["N", 0.8333, 1.0, 0.2251], ["N", 0.6667, 0.1667, 0.2251], ["N", 0.8333, 0.5, 0.2251], ["N", 0.0, 0.8333, 0.2251], ["N", 1.0, 0.3333, 0.2251], ["H", 0.3333, 1.0, 0.2459], ["H", 0.1667, 0.1667, 0.2459], ["H", 0.3333, 0.5, 0.2459], ["H", 0.5, 0.8333, 0.2459], ["H", 0.6667, 0.6667, 0.2459], ["H", 0.6667, 0.1667, 0.2459], ["H", 0.8333, 0.5, 0.2459], ["H", 0.0, 0.8333, 0.2459], ["H", 1.0, 0.3333, 0.2459], ["O", 0.4124, 0.6011, 0.7465], ["In", 0.8357, 0.0652, 0.8353], ["O", 0.1306, 0.9889, 0.912], ["O", 0.3475, 0.186, 0.9608], ["In", 0.3369, 0.2182, 0.8566], ["Zn", 0.6592, 0.1543, 0.946], ["In", 0.7391, 0.8856, 0.688], ["O", 0.2927, 0.757, 0.7064], ["O", 0.4855, 0.2624, 0.8251], ["In", 0.3923, 0.3763, 0.6832], ["O", 0.8257, 0.1714, 0.9642], ["In", 0.5738, 0.9814, 0.8022], ["O", 0.1832, 0.1652, 0.6683], ["O", 0.833, 0.5049, 0.6559], ["O", 0.9996, 0.9884, 0.6096], ["O", 0.6762, 0.3306, 0.609], ["In", 0.3504, 0.7967, 0.8615], ["Zn", 0.2382, 0.424, 0.7435], ["O", 0.404, 0.9459, 0.83], ["In", 0.158, 0.967, 0.6785], ["Zn", 0.6245, 0.3943, 0.7262], ["In", 0.6599, 0.6707, 0.9423], ["O", 0.3209, 0.6659, 0.9599], ["O", 0.6998, 0.7035, 0.6604], ["Zn", 0.6716, 0.8204, 0.8872], ["In", 0.9401, 0.5145, 0.7504], ["In", 0.1852, 0.4971, 0.6346], ["In", 0.4764, 0.3932, 0.7908], ["O", 0.5471, 0.8512, 0.6637], ["O", 0.0008, 0.0025, 0.9627], ["O", 0.3026, 0.3822, 0.9176], ["O", 0.489, 0.9988, 0.9625], ["Zn", 0.3121, 0.0023, 0.9039], ["Zn", 0.8268, 0.3326, 0.6294], ["In", 0.9957, 0.8604, 0.7458], ["O", 0.4944, 0.7315, 0.8621], ["O", 0.3414, 0.981, 0.6637], ["O", 0.4531, 0.2367, 0.7124], ["O", 0.6831, 0.8823, 0.8156], ["In", 0.5181, 0.1594, 0.6784], ["O", 0.9384, 0.6365, 0.9162], ["O", 0.2403, 0.2992, 0.7169], ["O", 0.0081, 0.4932, 0.6123], ["O", 0.7664, 0.339, 0.7306], ["In", 0.8235, 0.6391, 0.6856], ["O", 0.3472, 0.6611, 0.6123], ["O", 0.8254, 0.7808, 0.7173], ["Zn", 0.8298, 0.4987, 0.9458], ["Zn", 0.7923, 0.5894, 0.7871], ["In", 0.5153, 0.6726, 0.6367], ["O", 0.5726, 0.0678, 0.715], ["Zn", 0.4031, 0.6714, 0.7807], ["Zn", 0.0209, 0.5235, 0.8687], ["O", 0.4966, 0.503, 0.9648], ["Zn", 0.5051, 0.3406, 0.9425], ["In", 0.2958, 0.1621, 0.7411], ["In", 0.3341, 0.0497, 0.8034], ["O", 0.3286, 0.1529, 0.6103], ["In", 0.4573, 0.8607, 0.7301], ["O", 0.7173, 0.165, 0.8271], ["Zn", 0.0679, 0.2119, 0.6927], ["O", 0.822, 0.6634, 0.9643], ["O", 0.8335, 0.4187, 0.7927], ["O", 0.3187, 0.8325, 0.9046], ["O", 0.6691, 0.6412, 0.8712], ["In", 0.9897, 0.8259, 0.9389], ["O", 0.5998, 0.52, 0.7031], ["O", 0.4718, 0.1909, 0.7717], ["O", 0.1861, 0.6079, 0.8466], ["O", 0.7197, 0.1055, 0.771], ["O", 0.4249, 0.8497, 0.7738], ["O", 0.6294, 0.5074, 0.7604], ["Zn", 0.3251, 0.4955, 0.9498], ["O", 0.1916, 0.0868, 0.8285], ["O", 0.5192, 0.6945, 0.9162], ["O", 0.666, 0.5364, 0.8165], ["O", 0.5101, 0.3231, 0.6589], ["O", 0.6667, 0.3286, 0.9605], ["O", 0.1098, 0.5136, 0.9021], ["O", 0.8409, 0.1821, 0.611], ["O", 0.5156, 0.5146, 0.6116], ["O", 0.9932, 0.2178, 0.8119], ["In", 0.613, 0.6538, 0.7336], ["O", 0.6202, 0.4891, 0.9169], ["O", 0.165, 0.3278, 0.9642], ["In", 0.1793, 0.1744, 0.9395], ["O", 0.0241, 0.361, 0.6822], ["O", 0.9622, 0.6937, 0.7703], ["O", 0.1503, 0.815, 0.96], ["O", 0.1551, 0.9822, 0.7196], ["O", 0.0953, 0.4726, 0.7412], ["O", 0.6759, 0.8379, 0.6113], ["O", 0.9883, 0.8072, 0.6615], ["In", 0.4674, 0.5162, 0.8908], ["Zn", 0.8059, 0.0197, 0.7478], ["In", 0.8328, 0.0236, 0.9396], ["O", 0.8406, 0.961, 0.868], ["O", 0.8306, 0.4601, 0.8634], ["Zn", 0.8488, 0.8468, 0.6322], ["O", 0.3463, 0.5158, 0.6629], ["O", 0.853, 0.0083, 0.6569], ["O", 0.9649, 0.6169, 0.7127], ["Zn", 0.9881, 0.9964, 0.8908], ["O", 0.838, 0.668, 0.6112], ["Zn", 0.3477, 0.9957, 0.6223], ["In", 0.4843, 0.8466, 0.936], ["O", 0.8253, 0.8467, 0.9184], ["O", 0.013, 0.1597, 0.9137], ["O", 0.1761, 0.8324, 0.6104], ["Zn", 0.7783, 0.5642, 0.8883], ["Zn", 0.6088, 0.1707, 0.7492], ["Zn", 0.863, 0.262, 0.7925], ["O", 0.6425, 0.8561, 0.7287], ["In", 0.614, 0.685, 0.8323], ["In", 0.1146, 0.5649, 0.6987], ["In", 0.1382, 0.6488, 0.9343], ["In", 0.0135, 0.6722, 0.6325], ["Zn", 0.354, 0.8042, 0.6675], ["O", 0.1651, 0.6486, 0.6583], ["O", 0.6611, 0.0187, 0.9185], ["O", 0.3228, 0.3982, 0.8604], ["Zn", 0.1144, 0.3521, 0.9067], ["O", 0.4228, 0.5627, 0.8089], ["O", 0.6604, 0.8406, 0.9637], ["O", 0.273, 0.3002, 0.7737], ["O", 0.9251, 0.9774, 0.7692], ["O", 0.7074, 0.1905, 0.662], ["In", 0.7082, 0.3587, 0.8293], ["O", 0.8863, 0.1034, 0.7128], ["Zn", 0.281, 0.5108, 0.8372], ["O", 0.5144, 0.9999, 0.6111], ["O", 0.4066, 0.1871, 0.8928], ["O", 0.1688, 0.3347, 0.6105], ["In", 0.8188, 0.2371, 0.698], ["In", 0.1604, 0.1611, 0.6262], ["In", 0.0958, 0.123, 0.7923], ["O", 0.9925, 0.503, 0.9622], ["In", 0.6885, 0.0158, 0.6335], ["In", 0.6567, 0.4752, 0.6316], ["O", 0.1844, 0.0075, 0.7738]]}, "structure_after_r2scan": {"lattice_angstrom": [[9.567, 5.524, 0.0], [-9.567, 5.524, 0.0], [0.0, 0.0, 49.006]], "sites_fractional": [["Ga", 0.0019, 0.4989, 0.573], ["Ga", 0.1681, 0.8329, 0.5725], ["Ga", 0.9993, 0.9968, 0.5716], ["Ga", 0.1681, 0.3356, 0.5719], ["Ga", 0.3375, 0.6685, 0.5741], ["Ga", 0.3353, 0.1669, 0.5724], ["Ga", 0.5022, 0.5017, 0.5734], ["Ga", 0.6687, 0.8333, 0.5728], ["Ga", 0.5061, 0.001, 0.573], ["Ga", 0.6684, 0.3318, 0.5718], ["Ga", 0.8351, 0.667, 0.5727], ["Ga", 0.836, 0.1687, 0.573], ["N", 0.1694, 0.6654, 0.5601], ["N", 0.3369, 1.0, 0.5598], ["N", 0.1673, 0.1673, 0.5597], ["N", 0.336, 0.5012, 0.5598], ["N", 0.502, 0.8327, 0.5597], ["N", 0.5012, 0.3346, 0.5598], ["N", 0.6691, 0.6674, 0.5595], ["N", 0.834, 0.0009, 0.5595], ["N", 0.6692, 0.1665, 0.5589], ["N", 0.837, 0.5011, 0.5596], ["N", 0.0016, 0.8318, 0.559], ["N", 0.0017, 0.3343, 0.5593], ["Ga", 0.1672, 0.6663, 0.5202], ["Ga", 0.3341, 0.9999, 0.52], ["Ga", 0.1668, 0.1669, 0.5198], ["Ga", 0.3341, 0.5006, 0.52], ["Ga", 0.5001, 0.8331, 0.52], ["Ga", 0.5002, 0.3339, 0.5199], ["Ga", 0.6671, 0.6669, 0.5199], ["Ga", 0.833, 0.0002, 0.5198], ["Ga", 0.6669, 0.1664, 0.5196], ["Ga", 0.8342, 0.5005, 0.5198], ["Ga", 0.0001, 0.8328, 0.5195], ["Ga", 0.9999, 0.3334, 0.5197], ["N", 0.0, 0.5, 0.5065], ["N", 0.1667, 0.8333, 0.5065], ["N", 0.0, 0.0, 0.5065], ["N", 0.1667, 0.3333, 0.5065], ["N", 0.3333, 0.6667, 0.5065], ["N", 0.3333, 0.1667, 0.5065], ["N", 0.5, 0.5, 0.5065], ["N", 0.6667, 0.8333, 0.5065], ["N", 0.5, 0.0, 0.5065], ["N", 0.6667, 0.3333, 0.5065], ["N", 0.8333, 0.6667, 0.5065], ["N", 0.8333, 0.1667, 0.5065], ["Ga", 0.0, 0.5, 0.4665], ["Ga", 0.1667, 0.8333, 0.4665], ["Ga", 0.0, 0.0, 0.4665], ["Ga", 0.1667, 0.3333, 0.4665], ["Ga", 0.3333, 0.6667, 0.4665], ["Ga", 0.3333, 0.1667, 0.4665], ["Ga", 0.5, 0.5, 0.4665], ["Ga", 0.6667, 0.8333, 0.4665], ["Ga", 0.5, 0.0, 0.4665], ["Ga", 0.6667, 0.3333, 0.4665], ["Ga", 0.8333, 0.6667, 0.4665], ["Ga", 0.8333, 0.1667, 0.4665], ["N", 0.1667, 0.6667, 0.4535], ["N", 0.3333, 1.0, 0.4535], ["N", 0.1667, 0.1667, 0.4535], ["N", 0.3333, 0.5, 0.4535], ["N", 0.5, 0.8333, 0.4535], ["N", 0.5, 0.3333, 0.4535], ["N", 0.6667, 0.6667, 0.4535], ["N", 0.8333, 1.0, 0.4535], ["N", 0.6667, 0.1667, 0.4535], ["N", 0.8333, 0.5, 0.4535], ["N", 0.0, 0.8333, 0.4535], ["N", 1.0, 0.3333, 0.4535], ["Ga", 0.1667, 0.6667, 0.4135], ["Ga", 0.3333, 1.0, 0.4135], ["Ga", 0.1667, 0.1667, 0.4135], ["Ga", 0.3333, 0.5, 0.4135], ["Ga", 0.5, 0.8333, 0.4135], ["Ga", 0.5, 0.3333, 0.4135], ["Ga", 0.6667, 0.6667, 0.4135], ["Ga", 0.8333, 1.0, 0.4135], ["Ga", 0.6667, 0.1667, 0.4135], ["Ga", 0.8333, 0.5, 0.4135], ["Ga", 0.0, 0.8333, 0.4135], ["Ga", 1.0, 0.3333, 0.4135], ["N", 0.0, 0.5, 0.4005], ["N", 0.1667, 0.8333, 0.4005], ["N", 0.0, 0.0, 0.4005], ["N", 0.1667, 0.3333, 0.4005], ["N", 0.3333, 0.6667, 0.4005], ["N", 0.3333, 0.1667, 0.4005], ["N", 0.5, 0.5, 0.4005], ["N", 0.6667, 0.8333, 0.4005], ["N", 0.5, 0.0, 0.4005], ["N", 0.6667, 0.3333, 0.4005], ["N", 0.8333, 0.6667, 0.4005], ["N", 0.8333, 0.1667, 0.4005], ["Ga", 0.0, 0.5, 0.3605], ["Ga", 0.1667, 0.8333, 0.3605], ["Ga", 0.0, 0.0, 0.3605], ["Ga", 0.1667, 0.3333, 0.3605], ["Ga", 0.3333, 0.6667, 0.3605], ["Ga", 0.3333, 0.1667, 0.3605], ["Ga", 0.5, 0.5, 0.3605], ["Ga", 0.6667, 0.8333, 0.3605], ["Ga", 0.5, 0.0, 0.3605], ["Ga", 0.6667, 0.3333, 0.3605], ["Ga", 0.8333, 0.6667, 0.3605], ["Ga", 0.8333, 0.1667, 0.3605], ["N", 0.1667, 0.6667, 0.3475], ["N", 0.3333, 1.0, 0.3475], ["N", 0.1667, 0.1667, 0.3475], ["N", 0.3333, 0.5, 0.3475], ["N", 0.5, 0.8333, 0.3475], ["N", 0.5, 0.3333, 0.3475], ["N", 0.6667, 0.6667, 0.3475], ["N", 0.8333, 1.0, 0.3475], ["N", 0.6667, 0.1667, 0.3475], ["N", 0.8333, 0.5, 0.3475], ["N", 0.0, 0.8333, 0.3475], ["N", 1.0, 0.3333, 0.3475], ["H", 0.3333, 1.0, 0.3267], ["H", 0.1667, 0.1667, 0.3267], ["H", 0.3333, 0.5, 0.3267], ["H", 0.5, 0.8333, 0.3267], ["H", 0.6667, 0.6667, 0.3267], ["H", 0.6667, 0.1667, 0.3267], ["H", 0.8333, 0.5, 0.3267], ["H", 0.0, 0.8333, 0.3267], ["H", 1.0, 0.3333, 0.3267], ["Ga", 0.9991, 0.4989, 0.9991], ["Ga", 0.1648, 0.8316, 0.9981], ["Ga", 0.9994, 0.0007, 0.0009], ["Ga", 0.1613, 0.3306, 0.0006], ["Ga", 0.3298, 0.6677, 0.9994], ["Ga", 0.3338, 0.1677, 0.9986], ["Ga", 0.4981, 0.5, 0.0021], ["Ga", 0.6644, 0.8359, 0.0012], ["Ga", 0.4953, 0.9989, 0.9994], ["Ga", 0.666, 0.3316, 0.9996], ["Ga", 0.8311, 0.6665, 0.0021], ["Ga", 0.8327, 0.1687, 0.0007], ["N", 0.1649, 0.6671, 0.0125], ["N", 0.3288, 0.9993, 0.0121], ["N", 0.1676, 0.1664, 0.013], ["N", 0.33, 0.5013, 0.0129], ["N", 0.4955, 0.8326, 0.0129], ["N", 0.5002, 0.3325, 0.0128], ["N", 0.665, 0.6685, 0.0139], ["N", 0.8331, 0.0011, 0.0135], ["N", 0.6628, 0.1652, 0.013], ["N", 0.8314, 0.4983, 0.0129], ["N", 0.0003, 0.8335, 0.0128], ["N", 0.9982, 0.3346, 0.0137], ["Ga", 0.1664, 0.6669, 0.0525], ["Ga", 0.3324, 0.9998, 0.0523], ["Ga", 0.1674, 0.1668, 0.0529], ["Ga", 0.3324, 0.5006, 0.053], ["Ga", 0.4989, 0.8332, 0.0529], ["Ga", 0.5, 0.3324, 0.0529], ["Ga", 0.6666, 0.6672, 0.0535], ["Ga", 0.8336, 0.0005, 0.0532], ["Ga", 0.6659, 0.1664, 0.0529], ["Ga", 0.8332, 0.4991, 0.0529], ["Ga", 0.0011, 0.8338, 0.0529], ["Ga", 0.9998, 0.3338, 0.0531], ["N", 0.0, 0.5, 0.0661], ["N", 0.1667, 0.8333, 0.0661], ["N", 0.0, 0.0, 0.0661], ["N", 0.1667, 0.3333, 0.0661], ["N", 0.3333, 0.6667, 0.0661], ["N", 0.3333, 0.1667, 0.0661], ["N", 0.5, 0.5, 0.0661], ["N", 0.6667, 0.8333, 0.0661], ["N", 0.5, 0.0, 0.0661], ["N", 0.6667, 0.3333, 0.0661], ["N", 0.8333, 0.6667, 0.0661], ["N", 0.8333, 0.1667, 0.0661], ["Ga", 0.0, 0.5, 0.106], ["Ga", 0.1667, 0.8333, 0.106], ["Ga", 0.0, 0.0, 0.106], ["Ga", 0.1667, 0.3333, 0.106], ["Ga", 0.3333, 0.6667, 0.106], ["Ga", 0.3333, 0.1667, 0.106], ["Ga", 0.5, 0.5, 0.106], ["Ga", 0.6667, 0.8333, 0.106], ["Ga", 0.5, 0.0, 0.106], ["Ga", 0.6667, 0.3333, 0.106], ["Ga", 0.8333, 0.6667, 0.106], ["Ga", 0.8333, 0.1667, 0.106], ["N", 0.1667, 0.6667, 0.1191], ["N", 0.3333, 1.0, 0.1191], ["N", 0.1667, 0.1667, 0.1191], ["N", 0.3333, 0.5, 0.1191], ["N", 0.5, 0.8333, 0.1191], ["N", 0.5, 0.3333, 0.1191], ["N", 0.6667, 0.6667, 0.1191], ["N", 0.8333, 1.0, 0.1191], ["N", 0.6667, 0.1667, 0.1191], ["N", 0.8333, 0.5, 0.1191], ["N", 0.0, 0.8333, 0.1191], ["N", 1.0, 0.3333, 0.1191], ["Ga", 0.1667, 0.6667, 0.159], ["Ga", 0.3333, 1.0, 0.159], ["Ga", 0.1667, 0.1667, 0.159], ["Ga", 0.3333, 0.5, 0.159], ["Ga", 0.5, 0.8333, 0.159], ["Ga", 0.5, 0.3333, 0.159], ["Ga", 0.6667, 0.6667, 0.159], ["Ga", 0.8333, 1.0, 0.159], ["Ga", 0.6667, 0.1667, 0.159], ["Ga", 0.8333, 0.5, 0.159], ["Ga", 0.0, 0.8333, 0.159], ["Ga", 1.0, 0.3333, 0.159], ["N", 0.0, 0.5, 0.1721], ["N", 0.1667, 0.8333, 0.1721], ["N", 0.0, 0.0, 0.1721], ["N", 0.1667, 0.3333, 0.1721], ["N", 0.3333, 0.6667, 0.1721], ["N", 0.3333, 0.1667, 0.1721], ["N", 0.5, 0.5, 0.1721], ["N", 0.6667, 0.8333, 0.1721], ["N", 0.5, 0.0, 0.1721], ["N", 0.6667, 0.3333, 0.1721], ["N", 0.8333, 0.6667, 0.1721], ["N", 0.8333, 0.1667, 0.1721], ["Ga", 0.0, 0.5, 0.212], ["Ga", 0.1667, 0.8333, 0.212], ["Ga", 0.0, 0.0, 0.212], ["Ga", 0.1667, 0.3333, 0.212], ["Ga", 0.3333, 0.6667, 0.212], ["Ga", 0.3333, 0.1667, 0.212], ["Ga", 0.5, 0.5, 0.212], ["Ga", 0.6667, 0.8333, 0.212], ["Ga", 0.5, 0.0, 0.212], ["Ga", 0.6667, 0.3333, 0.212], ["Ga", 0.8333, 0.6667, 0.212], ["Ga", 0.8333, 0.1667, 0.212], ["N", 0.1667, 0.6667, 0.2251], ["N", 0.3333, 1.0, 0.2251], ["N", 0.1667, 0.1667, 0.2251], ["N", 0.3333, 0.5, 0.2251], ["N", 0.5, 0.8333, 0.2251], ["N", 0.5, 0.3333, 0.2251], ["N", 0.6667, 0.6667, 0.2251], ["N", 0.8333, 1.0, 0.2251], ["N", 0.6667, 0.1667, 0.2251], ["N", 0.8333, 0.5, 0.2251], ["N", 0.0, 0.8333, 0.2251], ["N", 1.0, 0.3333, 0.2251], ["H", 0.3333, 1.0, 0.2459], ["H", 0.1667, 0.1667, 0.2459], ["H", 0.3333, 0.5, 0.2459], ["H", 0.5, 0.8333, 0.2459], ["H", 0.6667, 0.6667, 0.2459], ["H", 0.6667, 0.1667, 0.2459], ["H", 0.8333, 0.5, 0.2459], ["H", 0.0, 0.8333, 0.2459], ["H", 1.0, 0.3333, 0.2459], ["O", 0.4132, 0.6041, 0.7467], ["In", 0.8362, 0.0662, 0.8362], ["O", 0.1313, 0.9901, 0.9118], ["O", 0.3465, 0.1845, 0.9604], ["In", 0.3402, 0.2166, 0.8566], ["Zn", 0.6594, 0.1528, 0.946], ["In", 0.7389, 0.8858, 0.6874], ["O", 0.2937, 0.7582, 0.706], ["O", 0.4892, 0.2633, 0.8248], ["In", 0.3908, 0.377, 0.6834], ["O", 0.8263, 0.1713, 0.9637], ["In", 0.5776, 0.9811, 0.8023], ["O", 0.1826, 0.1675, 0.6685], ["O", 0.833, 0.5064, 0.656], ["O", 0.9967, 0.9874, 0.6089], ["O", 0.6763, 0.3348, 0.6087], ["In", 0.3548, 0.8054, 0.8623], ["Zn", 0.2391, 0.4258, 0.7446], ["O", 0.4054, 0.9444, 0.829], ["In", 0.1576, 0.9688, 0.6785], ["Zn", 0.621, 0.3945, 0.7268], ["In", 0.6601, 0.6698, 0.9424], ["O", 0.3215, 0.6657, 0.9595], ["O", 0.6991, 0.7017, 0.6599], ["Zn", 0.6701, 0.8196, 0.8876], ["In", 0.9388, 0.5134, 0.7504], ["In", 0.1831, 0.4975, 0.6343], ["In", 0.477, 0.3979, 0.792], ["O", 0.5459, 0.8503, 0.6631], ["O", 0.0009, 0.0025, 0.9626], ["O", 0.2978, 0.3782, 0.9171], ["O", 0.4893, 0.9982, 0.962], ["Zn", 0.3155, 0.0065, 0.9062], ["Zn", 0.8252, 0.3324, 0.6291], ["In", 0.9976, 0.8606, 0.7458], ["O", 0.5004, 0.7428, 0.861], ["O", 0.3408, 0.983, 0.6634], ["O", 0.4509, 0.2382, 0.7121], ["O", 0.6911, 0.8842, 0.8145], ["In", 0.5174, 0.1614, 0.6782], ["O", 0.9429, 0.6399, 0.9159], ["O", 0.24, 0.3021, 0.7173], ["O", 0.0066, 0.494, 0.6119], ["O", 0.7642, 0.34, 0.7304], ["In", 0.8244, 0.6405, 0.6858], ["O", 0.3454, 0.6589, 0.6117], ["O", 0.827, 0.782, 0.7172], ["Zn", 0.8309, 0.5001, 0.9459], ["Zn", 0.7941, 0.591, 0.7875], ["In", 0.5134, 0.6721, 0.6362], ["O", 0.5724, 0.0689, 0.7145], ["Zn", 0.4051, 0.6751, 0.7811], ["Zn", 0.0266, 0.5293, 0.8695], ["O", 0.4965, 0.5019, 0.9644], ["Zn", 0.5075, 0.3397, 0.9434], ["In", 0.2962, 0.1647, 0.7414], ["In", 0.3375, 0.0508, 0.803], ["O", 0.3205, 0.1509, 0.61], ["In", 0.4578, 0.8619, 0.7299], ["O", 0.7194, 0.166, 0.8272], ["Zn", 0.0676, 0.2126, 0.6934], ["O", 0.8234, 0.6643, 0.964], ["O", 0.8335, 0.4181, 0.7924], ["O", 0.3222, 0.8364, 0.905], ["O", 0.6682, 0.6389, 0.8716], ["In", 0.9908, 0.827, 0.9393], ["O", 0.5991, 0.5223, 0.7034], ["O", 0.4718, 0.1905, 0.7711], ["O", 0.192, 0.6154, 0.8473], ["O", 0.7209, 0.1056, 0.7706], ["O", 0.4281, 0.8537, 0.7735], ["O", 0.6283, 0.5083, 0.7611], ["Zn", 0.3262, 0.4949, 0.9497], ["O", 0.1956, 0.0875, 0.8283], ["O", 0.5171, 0.6901, 0.9158], ["O", 0.6698, 0.5398, 0.8169], ["O", 0.5097, 0.3254, 0.6589], ["O", 0.6684, 0.3281, 0.9602], ["O", 0.1155, 0.5177, 0.9026], ["O", 0.8365, 0.1808, 0.6103], ["O", 0.5157, 0.5155, 0.611], ["O", 0.9916, 0.2136, 0.8117], ["In", 0.615, 0.6559, 0.7344], ["O", 0.6238, 0.4874, 0.9172], ["O", 0.1626, 0.3278, 0.9635], ["In", 0.1779, 0.1735, 0.9395], ["O", 0.0229, 0.3611, 0.6822], ["O", 0.9614, 0.6931, 0.7699], ["O", 0.1527, 0.8175, 0.9599], ["O", 0.1541, 0.987, 0.7194], ["O", 0.0958, 0.4736, 0.741], ["O", 0.6731, 0.8376, 0.6107], ["O", 0.9886, 0.808, 0.6615], ["In", 0.4699, 0.5085, 0.8919], ["Zn", 0.8062, 0.0201, 0.7471], ["In", 0.8316, 0.0208, 0.9401], ["O", 0.8413, 0.9515, 0.8668], ["O", 0.8368, 0.4662, 0.8631], ["Zn", 0.8469, 0.8451, 0.6315], ["O", 0.3449, 0.5137, 0.6621], ["O", 0.8516, 0.0068, 0.6559], ["O", 0.9661, 0.6168, 0.7127], ["Zn", 0.9855, 0.9945, 0.8912], ["O", 0.8379, 0.6687, 0.6107], ["Zn", 0.3441, 0.9965, 0.622], ["In", 0.4854, 0.8446, 0.9363], ["O", 0.8248, 0.8446, 0.9183], ["O", 0.0083, 0.1573, 0.9136], ["O", 0.1736, 0.8313, 0.6099], ["Zn", 0.7822, 0.5668, 0.8886], ["Zn", 0.6097, 0.1703, 0.7492], ["Zn", 0.862, 0.2602, 0.793], ["O", 0.6419, 0.856, 0.7278], ["In", 0.6194, 0.6893, 0.8329], ["In", 0.1158, 0.5654, 0.6986], ["In", 0.141, 0.6515, 0.9349], ["In", 0.0125, 0.6724, 0.6325], ["Zn", 0.3541, 0.8066, 0.6672], ["O", 0.1652, 0.6494, 0.6582], ["O", 0.6613, 0.0144, 0.9178], ["O", 0.3425, 0.4052, 0.8587], ["Zn", 0.104, 0.3515, 0.9105], ["O", 0.4278, 0.5683, 0.809], ["O", 0.6597, 0.8393, 0.9634], ["O", 0.2745, 0.3008, 0.7742], ["O", 0.9313, 0.9839, 0.7677], ["O", 0.7054, 0.1903, 0.6616], ["In", 0.7114, 0.3615, 0.8297], ["O", 0.8821, 0.101, 0.7116], ["Zn", 0.296, 0.5259, 0.8395], ["O", 0.5114, 0.0005, 0.6107], ["O", 0.4108, 0.1878, 0.8926], ["O", 0.1638, 0.3339, 0.6101], ["In", 0.8169, 0.2378, 0.6977], ["In", 0.1532, 0.1602, 0.6266], ["In", 0.0965, 0.1211, 0.7927], ["O", 0.9934, 0.5034, 0.9618], ["In", 0.6852, 0.0153, 0.6331], ["In", 0.6569, 0.4786, 0.6318], ["O", 0.1854, 0.0062, 0.7738]]}, "definitions": "The barrier for holes is the channel's valence edge less the insulator's, and that for electrons is the insulator's conduction edge less the channel's. By our own rule, the glass's valence edge passes over one filled level for every 20 anions, which in oxides usually puts it 0.2 to 0.7 eV under the highest, and with nitrogen can put it further. Its conduction edge passes over up to as many empty levels that are spread over fewer than ten atoms.", "run_times": ["r²SCAN and HSE06 on the channel's crystal (4 atoms): 11 s on 16 vCPUs (Intel Xeon).", "melt, quench and vibrations of the glass with PET-MAD, 6 runs (122 atoms): 1,154 to 4,194 s each on 4 vCPUs (AMD EPYC, Intel Xeon).", "r²SCAN relaxation of the glass in the DFT code, 6 runs (122 atoms): 116 to 1,095 s each on 16 vCPUs (AMD EPYC, Intel Xeon).", "levels of the glass in the DFT code, once with HSE06 and twice with dielectric-dependent PBE0, 6 runs (122 atoms): 378 to 1,961 s each on 16 vCPUs (AMD EPYC, Intel Xeon).", "melt and quench of the insulator on the channel with PET-MAD, 10 runs (308 atoms): 1,093 to 2,309 s each on 16 vCPUs (AMD EPYC, Intel Xeon).", "r²SCAN relaxation of the stack in the DFT code, 10 runs (398 atoms): 388 to 979 s each on 16 vCPUs (AMD EPYC, Intel Xeon)."]}